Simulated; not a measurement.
{"formula": "NdDy3S6", "space_group": "P2_1/m", "property": "effective masses", "method": {"name": "r²SCAN without spin–orbit coupling or phonons, as the bare bands' conductivity masses, averaged over each edge's carriers at 300 K", "program": "Our DFT code and BoltzTraP2 26.3.1", "known_error": "We have no test with 4f electrons in the core, and in our tests against HSE06 with spin–orbit coupling, r²SCAN's mean masses were 8% off for the electrons of 12 semiconductors and 13% off for the holes of nine, which were mostly too light."}, "notes": ["A carrier's mass is the harmonic mean over directions.", "The distance to the next band is the least at one k-point, among the states within 0.1 eV of the edge.", "Real 4f levels, which are left out, can lie within the gap, and then take the place of a band edge.", "The remaining notes are on the crystal's structure and ground state.", "Nd and Dy are calculated as trivalent, with their 4f electrons held in the core, so those moments and levels are left out. Their PAW files are pslibrary's, regenerated with an added f projector that was set by agreement with VASP.", "The gap in r²SCAN is typically 20 to 30% too narrow, by our tests."], "values": {"electron_mass_mₑ": 0.73, "electron_masses_by_direction_mₑ": {"along b": 0.42, "at 7° from the normal to the ab plane": 0.92, "at 7° from a": 1.6}, "electron_density_of_states_mass_mₑ": 0.84, "effective_density_of_conduction_states_at_300_K_per_cm3": 1.9e+19, "conduction_bottom_at": "Γ", "distance_to_the_next_conduction_band_eV": 0.6, "hole_mass_mₑ": 0.74, "hole_masses_by_direction_mₑ": {"at 3° from [10−1]": 0.35, "along b": 1.4, "at 4° from [101]": 2.0}, "hole_density_of_states_mass_mₑ": 0.99, "effective_density_of_valence_states_at_300_K_per_cm3": 2.5e+19, "valence_top_at": "Γ", "distance_to_the_next_valence_band_eV": 0.34}, "structure": {"cell": {"a": 11.063, "b": 3.983, "c": 11.343, "beta": 108.72}, "sites": [["Nd", "2e", 0.0484, 0.25, 0.1941], ["Dy", "2e", 0.1614, 0.25, 0.5862], ["Dy", "2e", 0.4397, 0.25, 0.3323], ["Dy", "2e", 0.6805, 0.25, 0.0025], ["S", "2e", 0.1171, 0.25, 0.963], ["S", "2e", 0.3955, 0.25, 0.5594], ["S", "2e", 0.4777, 0.25, 0.1116], ["S", "2e", 0.7366, 0.25, 0.7729], ["S", "2e", 0.8043, 0.25, 0.2513], ["S", "2e", 0.918, 0.25, 0.5946]], "relaxed_in": "r²SCAN", "starting_structure": "a calculated one from the Alexandria database"}, "ground_state": {"method": "r²SCAN", "program": "our DFT code", "energy_above_hull_meV_per_atom": 0, "magnetic_order_without_4f_moments": "none"}, "run_times": {"this_property": ["Our DFT code, r²SCAN single point with band energies, 6 runs (20 atoms, 20 k-points): from 16 s (bands at 39 k-points) to 48 s (bands at 320 k-points) on 16 vCPUs (Intel Xeon), summing to 3.5 min.", "BoltzTraP2, band interpolation and Boltzmann transport (20 atoms, 4 bands, 574 irreducible k-points): 13 s on 4 vCPUs (AMD EPYC).", "Together these used 56 vCPU-minutes."]}}